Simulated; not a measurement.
{"formula": "(C4H6O2N2)(C4H4O4)", "space_group": "P-1", "property": "relaxed structure and formation energy", "method": {"name": "r²SCAN+rVV10", "program": "dft", "known_error": "On molecular and organic crystals with hydrogen in our tests, none with a Hubbard U, it put 14 formation energies 0.1 eV per atom below their measured enthalpies, and made volumes 5% too small, on average. Its competing phases and elements may have used any of our builds. Put on one zero, their energies agreed within 0.13 meV per atom in nine of ten, but about one magnetic run in fifty ended in another state."}, "notes": ["The hull is built from a list of measured and predicted phases of these elements, in the same method. Most of those were relaxed by a learned potential and then loosely by DFT, which in a few left the potential's cell as it was.", "The formation energy leaves out zero-point energy, which matters with so much hydrogen, and in our tests those of compounds rich in N–H bonds lay 0.06 to 0.19 eV per atom below their measured enthalpies.", "The cohesive energy is relative to free atoms, and not to free molecules.", "An organic compound can lie far above the hull and still keep, since its bonds change only over high barriers.", "A label such as C1 counts that element's sites, in the structure's order.", "The formation energy is relative to graphite, H₂ molecules, O₂ molecules and N₂ molecules.", "In a crystal of molecules, the gap in r²SCAN+rVV10 was typically 35 to 45% narrower than by G₀W₀ in our tests."], "values": {"formation_energy_eV_per_atom": -0.564, "energy_above_hull_meV_per_atom": 178, "cohesive_energy_eV_per_atom": 4.86, "band_gap_eV": 2.85, "gap_is_direct": true, "least_direct_gap_eV": 2.85, "density_g_per_cm3": 1.7, "volume_Å3_per_atom": 8.63, "magnetic_order": "none", "dimensions_of_bonding": 0, "is_polar": false, "nearest_neighbours_Å": {"H–O": 1.02, "H–N": 1.03, "C–H": 1.09, "C–O": 1.23}, "neighbours": {"C1": "2 H at 1.09 Å (106° apart), 1 N at 1.45 Å and 1 C at 1.50 Å (N–C–C 115°)", "C2": "1 O at 1.25 Å, 1 N at 1.32 Å (O–C–N 121°) and 1 C at 1.50 Å", "C3": "2 O at 1.23 and 1.31 Å (124° apart) and 1 C at 1.48 Å", "C4": "1 H at 1.09 Å and 2 C at 1.34 and 1.48 Å (C–C–C 123°)", "H1, H2 and H5": "1 C at 1.09 Å", "H3": "1 N at 1.03 Å, facing 1 O at 1.81 Å (N–H···O 164°)", "H4": "1 O at 1.02 Å, facing 1 O at 1.53 Å (O–H···O 166°)", "O1 and O2": "1 C at 1.23 to 1.25 Å", "O3": "1 H at 1.02 Å and 1 C at 1.31 Å", "N": "1 H at 1.03 Å and 2 C at 1.32 and 1.45 Å (C–N–C 126°)"}, "lowest_mixture_of_other_formulas": [{"formula": "NH4HCO3", "space_group": "Pccn", "share_of_atoms": 0.769, "formation_energy_eV_per_atom": -0.965, "structure_is_from": "the Materials Project"}, {"formula": "C", "share_of_atoms": 0.231}], "energy_above_that_mixture_meV_per_atom": 178}, "measured": ["Measured at 90 K: a = 5.936 Å, b = 6.594 Å, c = 7.304 Å, α = 109.26°, β = 90.76° and γ = 116.53° (Luo and Palmore, Crystal Growth & Design, 2002; COD 4505816). The relaxed volume is 5.4% smaller. In the measured cell, the relaxed fractional coordinates put every atom but H within 0.04 Å of its measured place, and every H within 0.19 Å. A measured place of H is often rough, above all where it was found with X-rays, which hardly see H and put it too near the atom that it is bonded to.", "Measured: volume 9.12 Å³/atom (90 K, diffraction)."], "structure": {"cell": {"a": 5.821, "b": 6.535, "c": 7.252, "alpha": 110, "beta": 91.13, "gamma": 117.64}, "sites": [["C", "2i", 0.0101, 0.4158, 0.1595], ["C", "2i", 0.1332, 0.3585, 0.9836], ["C", "2i", 0.3409, 0.1524, 0.3994], ["C", "2i", 0.4284, 0.0568, 0.5273], ["H", "2i", 0.1381, 0.7648, 0.8395], ["H", "2i", 0.1617, 0.5084, 0.2966], ["H", "2i", 0.1818, 0.3793, 0.7151], ["H", "2i", 0.3292, 0.1707, 0.1376], ["H", "2i", 0.3707, 0.0877, 0.6716], ["O", "2i", 0.2215, 0.2673, 0.4591], ["O", "2i", 0.2482, 0.2353, 0.9718], ["O", "2i", 0.4015, 0.1068, 0.2217], ["N", "2i", 0.1101, 0.434, 0.84]], "relaxed_in": "r²SCAN+rVV10", "before_relaxation": {"source": "a measured one from the Crystallography Open Database", "space_group": "P-1", "cell": {"a": 5.936, "b": 6.594, "c": 7.304, "alpha": 109.26, "beta": 90.76, "gamma": 116.53}, "sites": [["C", "2i", 0.0078, 0.414, 0.1587], ["C", "2i", 0.1328, 0.3595, 0.9845], ["C", "2i", 0.3417, 0.1525, 0.4006], ["C", "2i", 0.4301, 0.0568, 0.5283], ["H", "2i", 0.124, 0.748, 0.846], ["H", "2i", 0.131, 0.491, 0.28], ["H", "2i", 0.17, 0.388, 0.738], ["H", "2i", 0.346, 0.161, 0.152], ["H", "2i", 0.38, 0.083, 0.654], ["O", "2i", 0.2268, 0.2688, 0.4614], ["O", "2i", 0.2477, 0.238, 0.9748], ["O", "2i", 0.3972, 0.1035, 0.2227], ["N", "2i", 0.1116, 0.4358, 0.8418]]}}, "notes_on_the_results": {"notes": ["DFT reaches this structure both by itself and after a learned potential has taken the relaxation's first steps. No distortion of lower symmetry was looked for, except any that an order of spins or orbitals brings, so the crystal may be unstable against one.", "Its volume ends 5% smaller than in the measured structure from which it began. The calculation leaves out thermal and zero-point expansion.", "The strongest bonds, judged by their lengths, form separate C₄H₆O₂N₂ and C₄H₄O₄ groups, and the shortest contact between those is H–O at 1.53 Å. Between atoms other than H it is O–O at 2.54 Å.", "Another structure of this formula, a measured one (COD 2015322) in space group P2_1/c, made of separate C₄H₅O₃N molecules, lies 39 meV per atom above the crystal.", "No moments survive from a start with parallel spins.", "The band gap is direct, at the zone-boundary point k = (0.5, −0.5, 0). Here k is in the reciprocal axes of the conventional cell."]}, "run_times": {"relaxation_and_ground_state": ["The learned potential PET-MAD, first guess at the structure, which DFT may not use (26 atoms): 17 s on 4 vCPUs (AMD EPYC).", "r²SCAN+rVV10 single point, 2 runs (26 atoms, 48 k-points, spin-polarised): 7 to 11 s each on 16 vCPUs (AMD EPYC).", "r²SCAN+rVV10 relaxation, 4 runs (26 atoms): from 7 s (48 k-points, 2 steps) to 17 s (48 k-points, 14 steps) on 16 vCPUs (AMD EPYC), summing to 52 s.", "r²SCAN+rVV10 single point with band energies, 2 runs (26 atoms, 48 k-points): 8 s (bands at 175 k-points) and 8 s (bands at 52 k-points) on 16 vCPUs (AMD EPYC).", "Together these used 24 vCPU-minutes."]}}